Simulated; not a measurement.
{"formula": "HgGeS", "space_group": "Pmmn", "property": "surface energy and work function", "of": {"face": "(0 1 2)", "termination": "Ge, with Hg at 0.95 Å beneath it as cut"}, "method": {"name": "r²SCAN+rVV10 on a slab", "program": "dft", "known_error": "In our r²SCAN tests, work functions were 0.2 eV too low on average and up to 0.7 (37 faces of 16 crystals), and five elements' mean surface energies within 21% of measurement; compounds' are untested."}, "notes": ["The surface stress is rough: in our test on one face of a metal, it went from 0.8 to 1.9 N/m with the mesh and the thickness.", "The cut parts a slightly buckled plane of atoms, and a face that ends in the whole plane can have very different values.", "The cut breaks 8.7 Hg–Ge (3.15 Å), 4.3 Ge–S (2.68 Å) and 4.3 Hg–Hg (3.27 Å) bonds per nm², for the two new faces together.", "The slab is bare and stoichiometric. A learned potential (PET-OMat) chose its cut and starting positions, from which r²SCAN+rVV10 relaxed it, with its middle held. A reconstruction may have been missed, and no other thickness was tried.", "The values leave out spin–orbit coupling."], "caution": "Some of these results are doubtful; see the notes after them.", "values": {"surface_energy_J_per_m2": 0.3, "work_function_eV": 4.12, "tensile_surface_stress_averaged_over_directions_N_per_m": -0.1, "outer_atoms_move_out_from_slab_middle_A": {"Ge": -0.09}}, "structure": {"origin_choice": 2, "cell": {"a": 3.516, "b": 5.369, "c": 7.551}, "sites": [["Hg", "2a", 0.25, 0.25, 0.0412], ["Ge", "2b", 0.25, 0.75, 0.6125], ["S", "2a", 0.25, 0.25, 0.6069]], "relaxed_in": "r²SCAN+rVV10", "starting_structure": "a calculated one from the Alexandria database", "slab": {"atoms": 30, "thickness_A": 15.4, "surface_cell": {"a": 3.52, "b": 13.13, "gamma": 90.0}}}, "ground_state": {"method": "r²SCAN+rVV10", "program": "dft", "energy_above_hull_meV_per_atom": 83, "magnetic_order": "none"}, "notes_on_the_results": {"notes": ["Relaxed in a learned potential, the crystal itself gains a little by distorting, which may have lowered this surface energy by up to 0.02 J/m².", "The slab has a gap of 0.14 eV, at whose middle the Fermi level is taken.", "The atoms of so soft a crystal can stay where the learned potential left them, with forces under the limit, so the outer atoms' moves are unsure.", "Another cut of this face gives 0.32 J/m².", "The remaining notes are on the crystal's structure and ground state.", "The crystal's relaxation began in space group P2_1/m with 6 atoms in the primitive cell, and ended within 0.03 Å of the higher symmetry of space group Pmmn."]}, "run_times": {"this_property": ["The learned potential PET-OMat, first guess at the structure, which DFT may not use (6 atoms): 8 s on 4 vCPUs (Intel Xeon).", "The learned potential PET-OMat, screening and relaxations of candidate slabs, 3 runs (at most 112 atoms): from 46 s (1 face) to 3.1 min (12 faces) on 16 vCPUs, summing to 5.0 min.", "r²SCAN+rVV10 relaxation in a fixed cell (12 atoms, 77 k-points, cell with vacuum, 4 steps): 48 s on 4 vCPUs (Intel Xeon 6975P-C).", "r²SCAN+rVV10 relaxation in a fixed cell, 2 runs (cell with vacuum): 32 s (30 atoms, 33 k-points, 6 steps) and 2.8 min (24 atoms, 44 k-points, 11 steps) on 16 vCPUs (AMD EPYC).", "r²SCAN+rVV10 single point, 3 runs: from 24 s (6 atoms, 1,584 k-points) to 2.5 min (12 atoms, 176 k-points, cell with vacuum) on 4 vCPUs, summing to 3.4 min.", "r²SCAN+rVV10 single point, 4 runs: from 16 s (6 atoms, 1,856 k-points) to 70 s (12 atoms, 864 k-points) on 16 vCPUs, summing to 3.3 min.", "r²SCAN+rVV10 single point with band energies (12 atoms, 176 k-points, bands at 37 k-points, cell with vacuum): 95 s on 4 vCPUs (Intel Xeon 6975P-C).", "r²SCAN+rVV10 relaxation in a fixed cell, 3 runs (cell with vacuum): from 41 s (12 atoms, 77 k-points, 12 steps) to 4.7 min (30 atoms, 33 k-points, 7 steps) on 16 vCPUs (Intel Xeon), summing to 6.3 min.", "r²SCAN+rVV10 single point, 3 runs (cell with vacuum): from 24 s (12 atoms, 176 k-points) to 84 s (30 atoms, 64 k-points) on 16 vCPUs (Intel Xeon), summing to 2.9 min.", "r²SCAN+rVV10 single point with band energies, 3 runs (30 atoms, bands at 23 k-points, cell with vacuum): from 81 s (64 k-points) to 2.1 min (80 k-points) on 16 vCPUs (Intel Xeon), summing to 5.0 min.", "Together these used 7.2 vCPU-hours.", "These runs were for 6 cuts of its faces together."]}}